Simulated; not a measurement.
{"material": "amorphous As₃₈Sb₉Se₄₅.₆S₇.₄", "family": "chalcogenide glasses", "design": {"Ge": 0, "As": 38, "Sb": 9, "Si": 0, "Ga": 0, "chalcogens": {"Se": 86, "S": 14}}, "nominal_atomic_percent": {"As": 38, "Sb": 9, "Se": 45.58, "S": 7.42}, "method": "One small cell of this glass, which a learned potential quenched from the melt. r²SCAN-D3 in the DFT code relaxed the atoms without spin, in a cell whose volume the potential had set, and HSE06 was run on the result. A gap lies between a cell's highest filled and lowest empty levels at Γ. The gap without tail states leaves about four orbitals per hundred atoms out of each band. The formation energy is from the elements' crystals, with no correction. The quench is many orders of magnitude faster than any real melt's, and the glass has no hydrogen or pores, so a deposited film may be denser or lighter. This composition may crystallise or unmix when it is really melted. In tests r²SCAN-D3 lowered the potential's resting cells by 20 to 75 meV/atom, so the potential's structures are approximate. No glass with Sb and without Ge was compared with measurements. In such selenides this potential has given Sb four Se at 2.72 Å, where measured Ge–Ga–Sb–Se glasses have three at 2.58 Å, so this network may be its artefact.", "check_against_measurements": "None of these values has been checked against measurements.", "atoms_in_the_cell": {"As": 31, "S": 6, "Sb": 7, "Se": 37}, "shows_crystalline_order": false, "formation_energy_ev_per_atom": -0.04, "r2scan_gap_ev": 0.637, "r2scan_gap_without_tail_states_ev": 1.491, "hse06_gap_ev": 0.928, "hse06_gap_without_tail_states_ev": 1.919, "relaxation": {"converged": true, "steps": 35, "energy_change_ev": -2.439, "largest_force_left_ev_per_angstrom": 0.048}, "structure_from_the_learned_potential": {"cubic_cell_side_angstrom": 13.441, "positions_angstrom": {"As": [[6.382, 12.161, 12.439], [1.173, 6.009, 2.746], [8.346, 0.786, 4.507], [5.98, 4.084, 12.054], [0.671, 12.953, 8.041], [3.429, 3.163, 1.359], [7.019, 6.881, 3.397], [11.788, 8.806, 10.233], [3.421, 11.191, 9.861], [0.898, 1.852, 7.259], [9.037, 12.077, 7.322], [7.423, 10.952, 10.501], [13.128, 7.228, 5.574], [1.444, 7.895, 9.893], [13.287, 9.1, 1.912], [7.072, 12.768, 8.789], [3.03, 10.915, 1.938], [12.367, 10.358, 12.139], [0.4, 6.166, 0.363], [9.752, 12.532, 0.133], [7.831, 11.881, 5.12], [10.805, 1.315, 5.684], [5.263, 9.262, 1.163], [10.421, 1.94, 2.081], [2.384, 5.357, 12.506], [3.187, 4.056, 5.136], [12.035, 4.272, 7.127], [3.785, 6.71, 7.387], [5.309, 3.696, 3.915], [5.097, 1.224, 4.122], [6.576, 1.46, 6.113]], "S": [[0.226, 11.989, 6.07], [9.532, 11.084, 3.923], [13.027, 7.019, 10.843], [12.582, 5.911, 3.771], [3.524, 8.938, 7.238], [1.317, 8.242, 0.365]], "Sb": [[9.586, 8.772, 4.937], [5.955, 9.372, 7.566], [12.438, 1.869, 10.4], [2.2, 13.083, 12.478], [8.027, 6.044, 9.98], [1.768, 13.173, 4.562], [9.601, 3.93, 12.731]], "Se": [[7.183, 10.619, 0.685], [7.492, 6.886, 5.728], [2.445, 10.546, 11.951], [3.54, 11.275, 4.277], [3.894, 5.504, 0.94], [1.338, 2.557, 9.489], [9.721, 6.391, 11.908], [5.39, 9.597, 10.263], [10.232, 3.623, 5.655], [3.032, 1.012, 6.525], [3.755, 13.068, 1.116], [1.652, 6.079, 8.279], [0.103, 9.588, 8.761], [6.588, 3.864, 5.941], [11.527, 0.742, 0.296], [5.379, 11.922, 7.33], [11.069, 4.179, 1.487], [12.199, 9.301, 4.859], [1.955, 3.002, 12.897], [8.061, 0.45, 12.513], [3.988, 13.41, 10.593], [12.126, 1.326, 3.696], [5.888, 6.405, 11.372], [3.371, 6.422, 4.996], [11.89, 13.32, 8.816], [11.373, 6.607, 7.123], [10.452, 11.65, 11.454], [0.52, 11.418, 1.88], [7.579, 3.472, 10.299], [10.954, 3.652, 9.19], [7.375, 4.225, 0.581], [1.666, 3.549, 3.142], [9.152, 7.636, 2.558], [11.314, 9.141, 0.472], [5.762, 8.99, 3.458], [9.145, 9.792, 7.807], [6.842, 0.756, 2.554]]}}, "structure_relaxed_by_dft": {"cubic_cell_side_angstrom": 13.441, "positions_angstrom": {"As": [[6.794, 12.555, 12.628], [1.096, 5.765, 2.641], [8.509, 0.994, 4.632], [5.567, 3.534, 10.467], [13.377, 0.138, 8.446], [3.434, 3.034, 1.444], [7.22, 7.199, 3.422], [12.391, 8.641, 9.714], [3.927, 10.634, 10.146], [0.939, 2.143, 7.45], [9.369, 12.214, 7.661], [7.839, 11.073, 10.93], [0.019, 7.239, 5.404], [2.169, 7.823, 9.473], [12.359, 8.937, 1.607], [7.314, 12.7, 9.027], [2.29, 10.745, 2.224], [12.788, 10.052, 11.719], [0.09, 5.791, 0.404], [10.644, 12.518, 13.164], [8.303, 12.083, 5.367], [10.591, 1.742, 5.807], [5.644, 9.747, 1.145], [10.113, 1.452, 2.032], [2.195, 5.178, 12.626], [3.123, 3.885, 5.114], [11.812, 4.594, 7.362], [4.338, 6.427, 7.019], [5.061, 3.152, 3.818], [5.126, 0.721, 4.235], [6.689, 1.482, 6.171]], "S": [[12.851, 12.507, 6.531], [10.157, 11.46, 4.269], [0.323, 7.04, 10.581], [12.593, 5.899, 3.741], [4.188, 8.654, 7.133], [0.839, 7.892, 0.866]], "Sb": [[10.06, 9.072, 4.956], [6.676, 8.925, 7.836], [12.407, 2.942, 10.7], [2.057, 12.438, 12.464], [7.756, 6.281, 10.097], [1.215, 13.256, 4.964], [8.81, 3.678, 12.617]], "Se": [[7.327, 11.319, 1.253], [7.466, 7.218, 5.819], [2.762, 9.972, 12.197], [2.5, 11.035, 4.6], [3.867, 5.339, 0.942], [1.407, 2.848, 9.704], [8.511, 6.243, 12.59], [6.054, 9.495, 10.892], [9.849, 4.02, 6.123], [2.815, 0.709, 6.846], [3.188, 12.831, 1.395], [2.154, 5.938, 7.989], [0.814, 9.544, 8.411], [6.524, 3.824, 5.603], [11.84, 1.095, 0.311], [5.761, 11.444, 7.761], [9.39, 3.739, 1.717], [12.668, 9.4, 4.793], [1.769, 2.837, 13.08], [8.776, 0.454, 12.41], [3.973, 12.96, 10.722], [11.803, 1.836, 3.714], [5.206, 5.951, 10.557], [3.706, 6.173, 4.657], [11.318, 1.374, 8.975], [11.639, 6.949, 6.95], [11.601, 12.048, 11.025], [13.381, 11.178, 1.594], [7.765, 3.755, 9.448], [11.076, 4.934, 9.638], [6.275, 2.886, 12.674], [1.633, 3.267, 3.218], [9.255, 8.025, 2.562], [11.083, 8.958, 12.987], [5.742, 9.188, 3.427], [9.423, 9.874, 7.909], [6.537, 0.673, 2.346]]}}, "run_times": ["a learned potential's quench at 0.5 K/ps in LAMMPS, 4 melts to a run, 4 runs (399 to 401 atoms): 4,556 to 6,915 s each on 4 vCPUs (AMD EPYC, Intel Xeon).", "a learned potential's quench of 6 small cells in LAMMPS (81 atoms): 207 s on 4 vCPUs (AMD EPYC).", "r²SCAN-D3 relaxation, 6 runs (80 to 81 atoms): 116 to 1,014 s each on 16 vCPUs (AMD EPYC, Intel Xeon).", "r²SCAN-D3 single point, 6 runs (80 to 81 atoms): 10 to 24 s each on 16 vCPUs (AMD EPYC, Intel Xeon).", "HSE06 single point, 6 runs (80 to 81 atoms): 29 to 90 s each on 16 vCPUs (AMD EPYC, Intel Xeon)."]}